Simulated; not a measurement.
{"formula": "NiF2", "space_group": "P4_2/mnm", "property": "relaxed structure and ground state", "method": {"name": "r²SCAN0", "program": "dft", "in_general": "The crystal is relaxed with density functional theory in a plane-wave PAW code, using r²SCAN0, a hybrid of r²SCAN with a quarter of exact exchange, with spin. DFT starts from a learned potential's guess (PET-MAD or PET-OMat) where that lies near the starting structure, and from the starting structure too where the guess goes far. A few collinear magnetic orders are tried wherever a moment survives, and the relaxation keeps the starting symmetry unless such an order lowers it. All this is at 0 K, for perfectly ordered crystals, without zero-point energy, spin–orbit coupling, a Hubbard U or long-range dispersion forces. Here r²SCAN relaxes each crystal first and searches its magnetic orders. r²SCAN0 then relaxes it again on a coarser k-mesh, and its energy is corrected to the usual mesh by the change that r²SCAN shows between the two. In HSE06, where we tested it, that leaves an error of about 2 meV per atom in an insulator, and up to 20 in a metal. Where both functionals give a crystal no moments and a gap of over 0.15 eV, and r²SCAN shows that the coarser mesh displaces its structure, that is corrected in the same way.", "caveats": ["Elemental Ni's magnetic order and energy are in doubt, since its d orbitals have several states. In our tests in HSE06, a ferromagnet of lower symmetry lay 0.05 eV per atom below the cubic one that was compared."]}, "notes": ["Elemental Ni's magnetic order and energy are in doubt, since its d orbitals have several states. In our tests in HSE06, a ferromagnet of lower symmetry lay 0.05 eV per atom below the cubic one that was compared."], "structure": {"cell": {"a": 4.633, "c": 3.058}, "sites": [["Ni", "2a", 0, 0, 0], ["F", "4f", 0.3032, 0.3032, 0]], "relaxed_in": "r²SCAN0", "starting_structure": "a measured one from the Crystallography Open Database", "before_relaxation": {"space_group": "P4_2/mnm", "cell": {"a": 4.65, "c": 3.084}, "sites": [["Ni", "2a", 0, 0, 0], ["F", "4f", 0.3036, 0.3036, 0]]}}, "values": {"volume_Å3_per_atom": 10.94, "density_g_per_cm3": 4.89, "formation_energy_eV_per_atom": -2.878, "band_gap_eV": 7.84, "least_direct_gap_eV": 7.84, "magnetic_order": "antiferromagnetic", "net_spin_moment_μB_per_formula_unit": 0.0, "largest_atomic_spin_moment_μB": 1.78}, "measured": ["Measured at an unlisted temperature: a = 4.650 Å and c = 3.084 Å (Costa et al., Acta Crystallographica B, 1993; COD 2100985). The relaxed volume is 1.6% smaller. In the measured cell, the relaxed fractional coordinates put every atom within 0.01 Å of its measured place."], "notes_on_the_results": {"notes": ["Relaxed NiF₂: space group P4_2/mnm, 6 atoms in the primitive cell, 10.94 Å³ per atom, 4.89 g/cm³", "Neighbours: Ni has 6 F (2 at 1.99 and 4 at 2.00 Å) [NiF₆ octahedron, angles 80 to 100°]. F has 3 Ni (1 at 1.99 and 2 at 2.00 Å). The shortest Ni–Ni distance is 3.06 Å.", "Formation energy: −2.878 eV per atom, from fcc Ni (space group Fm-3m, antiferromagnetic in the lowest state that our search found in r²SCAN0, unlike the real metal) and F₂ molecules.", "Magnetism: antiferromagnetic, with no net moment. Spins are parallel out to 3.06 Å, and opposed in all of the Ni–Ni pairs at 3.62 Å and in none at 4.63 Å. The spins form alternating (100) layers, 2.3 Å apart. The moments within atomic spheres, whose radii are about 0.4 of each atom's shortest bond and so grow with it, are Ni ±1.78 μB. r²SCAN searched the magnetic orders from ten collinear starts, and its best with opposed spins was then relaxed in r²SCAN0, as were parallel spins. In r²SCAN0 it lies 13.1 meV per Ni below them. In r²SCAN itself, the best order with opposed spins lies 32 meV per Ni below parallel spins.", "r²SCAN had relaxed the crystal to 11.03 Å³ per atom.", "Band gap (r²SCAN0): 7.84 eV, direct, at Γ. The valence bands are as high at M, to within 0.01 eV. On this structure r²SCAN's gap is 3.04 eV, from Γ to M, and its least direct gap is 3.10 eV."]}, "run_times": {"this_calculation": ["r²SCAN single point, 20 runs: from 3 s (6 atoms, 90 k-points, light settings) to 18 s (24 atoms, 32 k-points, spin-polarised, light settings) on 4 vCPUs, summing to 3.0 min.", "r²SCAN relaxation (6 atoms, 128 k-points, spin-polarised, 5 steps): 13 s on 4 vCPUs (AMD EPYC).", "r²SCAN relaxation (6 atoms, 512 k-points, spin-polarised, 4 steps): 17 s on 16 vCPUs (AMD EPYC).", "r²SCAN0 single point, 4 runs (6 atoms, 54 k-points, spin-polarised): 16 to 20 s each on 16 vCPUs (AMD EPYC), summing to 72 s.", "PBEsol+U single point, 2 runs (6 atoms, 54 k-points, spin-polarised): 2 to 3 s each on 4 vCPUs.", "r²SCAN0 relaxation, 2 runs (6 atoms, 54 k-points, spin-polarised, 4 steps): 34 to 71 s each on 16 vCPUs (AMD EPYC).", "r²SCAN single point with band energies, 2 runs (6 atoms, 588 k-points, spin-polarised): 17 s (bands at 24 k-points) and 24 s (bands at 168 k-points) on 4 vCPUs (Intel Xeon).", "r²SCAN0 single point with band energies (6 atoms, 108 k-points, bands at 3 k-points, spin-polarised): 42 s on 16 vCPUs (AMD EPYC).", "Together these used 79 vCPU-minutes."]}}